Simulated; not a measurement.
{"formula": "SmRh3", "space_group": "P6_3/mmc", "property": "electric field gradients and quadrupole couplings", "method": {"name": "r²SCAN", "program": "our DFT code", "known_error": "In our tests on 74 crystals, 83 quadrupole couplings of various elements lay typically 10% from the measured ones, and within 25% four times in five, though small ones can be far off."}, "notes": ["The gradients are for atoms at rest. Vzz is the tensor's principal value of largest size. A site's number counts its element's sites in the structure's order.", "In our tests on five metals of lanthanides with 4f in the core, each relaxed in both codes, our DFT code's and VASP's gradients at atoms other than the lanthanide and Pt differed by up to a quarter, and small ones and their asymmetries by more.", "The remaining notes are on the crystal's structure and ground state.", "Sm is calculated as trivalent, with its 4f electrons held in the core, so their moment and levels are left out. Its PAW file is pslibrary's, regenerated with an added f projector that was set by agreement with VASP."], "caution": "Some of these results are doubtful; see the notes after them.", "structure": {"cell": {"a": 5.258, "c": 17.47}, "sites": [["Sm", "2c", "1/3", "2/3", 0.25], ["Sm", "4f", "1/3", "2/3", 0.0421], ["Rh", "2a", 0, 0, 0], ["Rh", "2b", 0, 0, 0.25], ["Rh", "2d", "1/3", "2/3", 0.75], ["Rh", "12k", 0.1669, 0.3338, 0.6274]], "relaxed_in": "r²SCAN", "starting_structure": "a calculated one from the Materials Project"}, "values": {"sites": {"Sm1": {"Vzz_1e21_V_per_m2": null}, "Sm2": {"Vzz_1e21_V_per_m2": null}, "Rh1": {"Vzz_1e21_V_per_m2": -5.85, "asymmetry": 0.0, "Vzz_axis": "along c"}, "Rh2": {"Vzz_1e21_V_per_m2": 3.64, "asymmetry": 0.0, "Vzz_axis": "along c"}, "Rh3": {"Vzz_1e21_V_per_m2": 0.3, "asymmetry": 0.0, "Vzz_axis": "along c"}, "Rh4": {"Vzz_1e21_V_per_m2": -2.58, "asymmetry": 0.0, "Vzz_axis": "at 32° to its shortest bond (to Rh)"}}}, "ground_state": {"method": "r²SCAN", "program": "our DFT code", "energy_above_hull_meV_per_atom": 0, "magnetic_order_without_4f_moments": "none"}, "notes_on_the_results": {"notes": ["In 10²¹ V/m², Vzz comes out as +13.9 (asymmetry 0.00) at Sm1 and +2.08 (asymmetry 0.00) at Sm2. That isn't given as a value, since the 4f electrons are frozen as a round shell, which leaves out their own gradient.", "At Rh3, a coarser mesh of k-points changes the gradient by 8%.", "By Löwdin's projections, Rh1's d orbitals hold 8.29 electrons, and dxy + dx²−y² − (dxz + dyz)/2 − dz² is +0.20, with z along the axis of Vzz; Rh2's d orbitals hold 8.27 electrons, and dxy + dx²−y² − (dxz + dyz)/2 − dz² is +0.37, with z along the axis of Vzz; Rh4's d orbitals hold 8.26 electrons, and dxy + dx²−y² − (dxz + dyz)/2 − dz² is +0.18, with z along the axis of Vzz. These counts move charge from anions to cations, so they compare only between sites with like neighbours, and to about 0.03 electron. A positive imbalance makes Vzz more positive, but uneven p orbitals, which aren't counted, often outweigh it."]}, "run_times": {"this_property": ["Our DFT code, r²SCAN single point with electric field gradients, 2 runs (24 atoms): 21 s (300 k-points) and 36 s (576 k-points) on 16 vCPUs (AMD EPYC).", "Our DFT code, r²SCAN single point (24 atoms, 300 k-points): 21 s on 16 vCPUs (AMD EPYC).", "Together these used 21 vCPU-minutes."]}}